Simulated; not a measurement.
{"formula": "Sb8Se9", "space_group": "R-3m", "property": "electric field gradients and quadrupole couplings", "method": {"name": "r²SCAN+rVV10", "program": "dft", "known_error": "In our tests on 74 crystals, 83 quadrupole couplings of various elements lay typically 10% from the measured ones, and within 25% four times in five, though small ones can be far off."}, "notes": ["The gradients are for atoms at rest. Vzz is the tensor's principal value of largest size. A coupling is the size of eQVzz/h, for the isotope's tabulated quadrupole moment Q (Stone, IAEA, INDC(NDS)-0833, 2021). A site's number counts its element's sites in the structure's order.", "Spin–orbit coupling is left out, which can move the gradients at and beside Sb. In our tests it moved some heavy elements' by next to nothing, and Bi's in Bi₂Se₃ by over half."], "caution": "The crystal's structure or ground state is in some doubt; see the notes after the results.", "structure": {"cell": {"a": 4.062, "c": 99.139}, "sites": [["Sb", "6c", 0, 0, 0.1152], ["Sb", "6c", 0, 0, 0.1748], ["Sb", "6c", 0, 0, 0.3521], ["Sb", "6c", 0, 0, 0.4111], ["Se", "3a", 0, 0, 0], ["Se", "6c", 0, 0, 0.0624], ["Se", "6c", 0, 0, 0.2368], ["Se", "6c", 0, 0, 0.2991], ["Se", "6c", 0, 0, 0.4641]], "relaxed_in": "r²SCAN+rVV10", "starting_structure": "a guess, made by putting other elements into another crystal's structure, and relaxing or resizing it with learned potentials"}, "values": {"sites": {"Sb1": {"Vzz_1e21_V_per_m2": -1.19, "asymmetry": 0.0, "Vzz_axis": "along c", "isotope": "121Sb", "quadrupole_coupling_size_MHz": 15.6, "highest_NQR_line_MHz": 4.69}, "Sb2": {"Vzz_1e21_V_per_m2": -5.42, "asymmetry": 0.0, "Vzz_axis": "along c", "isotope": "121Sb", "quadrupole_coupling_size_MHz": 71.2, "highest_NQR_line_MHz": 21.4}, "Sb3": {"Vzz_1e21_V_per_m2": -1.25, "asymmetry": 0.0, "Vzz_axis": "along c", "isotope": "121Sb", "quadrupole_coupling_size_MHz": 16.4, "highest_NQR_line_MHz": 4.93}, "Sb4": {"Vzz_1e21_V_per_m2": -1.69, "asymmetry": 0.0, "Vzz_axis": "along c", "isotope": "121Sb", "quadrupole_coupling_size_MHz": 22.2, "highest_NQR_line_MHz": 6.66}, "Se1": {"Vzz_1e21_V_per_m2": 8.52, "asymmetry": 0.0}, "Se2": {"Vzz_1e21_V_per_m2": -4.83, "asymmetry": 0.0}, "Se3": {"Vzz_1e21_V_per_m2": 8.25, "asymmetry": 0.0}, "Se4": {"Vzz_1e21_V_per_m2": -4.42, "asymmetry": 0.0}, "Se5": {"Vzz_1e21_V_per_m2": -1.91, "asymmetry": 0.0}}}, "ground_state": {"method": "r²SCAN+rVV10", "program": "dft", "energy_above_hull_meV_per_atom": 21, "magnetic_order": "none"}, "notes_on_the_results": {"notes": ["By Löwdin's projections, Sb2's p orbital along the axis of Vzz holds 1.12 electrons, and the two across it 1.01 each on average; Sb3's p orbital along the axis of Vzz holds 0.83 electrons, and the two across it 0.82 each on average; Sb4's p orbital along the axis of Vzz holds 0.84 electrons, and the two across it 0.82 each on average. These counts move charge from anions to cations, so they compare only between sites with like neighbours, and to about 0.03 electron. In our tests an imbalance of under 0.2 electron followed the gradient poorly.", "At Se1, Se2, Se3, Se4 and Se5, a coarser mesh of k-points may change the gradient by up to a quarter, or by 0.04 × 10²¹ V/m² where it is small.", "The remaining notes are on the crystal's structure and ground state.", "The ground state's bands, in r²SCAN+rVV10, touch or overlap only slightly, and that functional can close a real gap."]}, "run_times": {"this_property": ["r²SCAN+rVV10 single point with electric field gradients, 2 runs (17 atoms): 25 s (256 k-points) and 63 s (529 k-points) on 16 vCPUs (AMD EPYC).", "r²SCAN+rVV10 single point (17 atoms, 256 k-points): 64 s on 16 vCPUs (AMD EPYC).", "Together these used 41 vCPU-minutes."]}}